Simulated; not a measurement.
{"formula": "Cu6CoO8", "space_group": "Fm-3m", "property": "magnetic ground state among collinear orders", "method": {"name": "r²SCAN+U (U = 2.3 eV on Co)", "program": "dft", "known_error": "On oxides and halides with a U in our tests, it told rightly whether a magnet has a net moment or is an antiferromagnet in 158 of 184, missed measured ordered moments by 0.3 μB on average, and gave an order to 10 of 11 that really have none. Its competing phases and elements may have used any of our builds. Put on one zero, their energies agreed within 0.13 meV per atom in nine of ten, but about one magnetic run in fifty ended in another state."}, "notes": ["The moments are spins alone, and a site's is that within a sphere whose radius is about 0.4 of its atom's shortest bond.", "r²SCAN binds monovalent Cu in oxides too weakly against divalent Cu and the metal, by about 0.1 eV for each Cu atom in our test against measurement. So it makes Cu₂O unstable against CuO and Cu, though the real one is stable."], "caution": "Some of these results are doubtful; see the notes after them.", "structure": {"cell": {"a": 8.998}, "sites": [["Cu", "24d", 0, 0.25, 0.25], ["Co", "4a", 0, 0, 0], ["O", "32f", 0.141, 0.141, 0.141]], "relaxed_in": "r²SCAN+U (U = 2.3 eV on Co)", "starting_structure": "a calculated one, made by putting other elements into a structure from the Materials Project or the Crystallography Open Database and relaxing it with the learned potential PET-OMat"}, "values": {"magnetic_order": "antiferromagnetic", "kind_of_order_is_decided_in_this_method": false, "net_moment_μB_per_formula_unit": 0.0, "site_moments_μB": {"Cu": [0.42, -0.42, 0.35, -0.35, 0.27, -0.27], "Co": [2.6, -2.6], "O": [0.1, -0.1, 0.04, -0.04]}, "list_of_orders": [{"order": "parallel spins on Co with Cu opposed and other moments on Cu", "energy_meV_per_magnetic_atom": -7.4}, {"order": "the ground state's order (spins opposed in half of the Co–Co pairs at 6.36 Å)", "energy_meV_per_magnetic_atom": -5.8}, {"order": "parallel spins on Co with Cu opposed", "energy_meV_per_magnetic_atom": 0}, {"order": "spins opposed in 2/3 of the Co–Co pairs at 6.36 Å", "energy_meV_per_magnetic_atom": 81}]}, "ground_state": {"method": "r²SCAN+U", "program": "dft", "energy_above_hull_meV_per_atom": 35}, "notes_on_the_results": {"notes": ["By their coarse meshes of k-points, the list's energies can be several meV off.", "One compound that might be among its lowest competing phases, Cu₅Co₁₉O₃₂ (structure by analogy, space group R3m, with 56 atoms in its primitive cell), went uncalculated, so the energy above the hull may be too low.", "The magnetic order is undecided, since the orders that were compared may have ended in different structures or states. The values are for the one that ends lowest. Spins are opposed in half of the Co–Co pairs at 6.36 Å and in all at 9.00 Å. The spins form alternating (111) layers, 5.2 Å apart.", "This is the lowest state found from 19 collinear starts. The list's distances and energies, per Co, are from rougher runs with fewer k-points, on the structure relaxed from parallel spins. With the two compared states relaxed and with the full k-points, this state lies 19.7 meV per Co below the state that is the list's zero. The list leaves out further states, from +61 up.", "In its magnetic order, a distortion strains the crystal by up to 0.4% and shifts atoms by up to 0.04 Å, which is averaged out in the structure that is given. Before that averaging, Co has 8 O at 2.18 to 2.21 Å.", "The spins lie far apart for so large a coupling. So the final difference probably comes from a distortion or a state that only one of the orders reached.", "The electrons with a U may settle in several states, and this is the lowest that a search found in this cell. A run that starts from free atoms' orbitals, with high parallel spins, ends instead in another metallic state. That lies 14 meV per atom above the lowest state that a search of the orbitals finds, with both on a starting guess that a learned potential had relaxed and DFT hadn't.", "The crystal comes out as a metal with its U, which suits insulators: a U favours moments, and an order of charges or orbitals that would open a gap can be missed."]}}